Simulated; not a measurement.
{"formula": "MnIr2Zn", "space_group": "Fm-3m", "property": "Mössbauer parameters", "of": {"nucleus": "193Ir"}, "method": {"name": "r²SCAN", "program": "dft", "known_error": "These runs use the DFT code's usual PAW data, as the ground state did."}, "notes": ["The hyperfine field rests on the calculated magnetic order, leaves out its orbital and dipolar parts, which can be as large, and isn't given as a value. It has hardly been tested at this nucleus, and may be several times off.", "Spin–orbit coupling is left out, which can move the gradients at and beside Ir. In our tests it moved some heavy elements' by next to nothing, and Bi's in Bi₂Se₃ by over half.", "The gradients are those of the magnetic state, whose order, uneven filling of the orbitals or slight distortion can give a site a gradient or an asymmetry that the structure's symmetry forbids.", "The remaining notes are on the crystal's structure and ground state.", "r²SCAN can give a metal moments that are too large, or that the real one lacks, and can choose the wrong order."], "values": {"sites": {"Ir": {"isomer_shift_mm_per_s": -0.39, "quadrupole_splitting_mm_per_s": 0.17, "Vzz_1e21_V_per_m2": 1.13, "asymmetry": 0, "Vzz_axis": "along ⟨111⟩ (along its bonds to Mn and Zn)", "contact_hyperfine_field_T": null}}}, "structure": {"cell": {"a": 6.011}, "sites": [["Mn", "4a", 0, 0, 0], ["Ir", "8c", 0.25, 0.25, 0.25], ["Zn", "4b", 0.5, 0.5, 0.5]], "relaxed_in": "r²SCAN", "starting_structure": "a calculated one from the Materials Project"}, "ground_state": {"method": "r²SCAN", "program": "dft", "energy_above_hull_meV_per_atom": 15, "magnetic_order": "antiferromagnetic"}, "notes_on_the_results": {"notes": ["The parameters are for atoms at rest. Velocities are for the γ ray of 73 keV. The splitting has the sign of eQVzz, for the ground level's tabulated quadrupole moment Q of +751 mb (Stone, IAEA, INDC(NDS)-0833, 2021).", "At Ir, a coarser mesh of k-points changes the quadrupole splitting by 0.01 mm/s.", "At Ir the calculation gives a contact hyperfine field of size 13.7 T.", "By Löwdin's projections in the DFT code, Ir's d orbitals hold 8.26 electrons, and dxy + dx²−y² − (dxz + dyz)/2 − dz² is +0.03, with z along the axis of Vzz. These counts move charge from anions to cations, so they compare only between sites with like neighbours, and to about 0.03 electron. A positive imbalance makes Vzz more positive, but uneven p orbitals, which aren't counted, often outweigh it.", "The isomer shift is against Ir metal, from the density at the nucleus by a straight line that is fitted to the measured shifts of 7 sites. So few sites make the known error itself unsure, and five of them are complex ions, which we calculated in salts of our own choice.", "The structure's symmetry would allow no gradient at Ir, but the magnetic order, or a distortion too slight to be shown, breaks that symmetry."]}, "run_times": {"this_property": ["r²SCAN single point with electric field gradients (8 atoms, 4,000 k-points, spin-polarised): 44 s on 16 vCPUs (Intel Xeon).", "r²SCAN single point with electric field gradients on a coarser k-mesh as a check (8 atoms, 1,728 k-points, spin-polarised): 2.0 min on 4 vCPUs (Intel Xeon).", "r²SCAN single point (8 atoms, 864 k-points, spin-polarised): 49 s on 4 vCPUs (AMD EPYC).", "Together these used 23 vCPU-minutes."]}}